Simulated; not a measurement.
{"formula": "TlFeTiS3", "space_group": "P-1", "property": "magnetic ground state among collinear orders", "method": {"name": "r²SCAN", "program": "dft", "known_error": "On insulators without a U in our tests, it told rightly whether a magnet has a net moment or is an antiferromagnet in 124 of 135, missed measured ordered moments by 0.4 μB on average, and gave an order to 9 of 22 that really have none. Its competing phases and elements may have used any of our builds. Put on one zero, their energies agreed within 0.13 meV per atom in nine of ten, but about one magnetic run in fifty ended in another state."}, "notes": ["The moments are spins alone, and a site's is that within a sphere whose radius is about 0.4 of its atom's shortest bond.", "A label such as Fe2 counts that element's sites, in the structure's order.", "The values with spin–orbit coupling rest on a further run, with no atom moved and the spins started along c. All the others leave it out.", "r²SCAN's large moments can open a gap in a chalcogenide or pnictide of Fe, Co or Ni that is really a metal, as FeSe is, though a real gap may also be over twice as wide."], "caution": "Some of these results are doubtful; see the notes after them.", "structure": {"cell": {"a": 7.167, "b": 8.33, "c": 9.956, "alpha": 67.71, "beta": 69.29, "gamma": 89.83}, "sites": [["Tl", "2i", 0.0011, 0.2463, 0.2456], ["Tl", "2i", 0.4953, 0.2348, 0.2584], ["Fe", "2i", 0.1623, 0.0749, 0.8963], ["Fe", "2i", 0.3065, 0.9122, 0.1142], ["Ti", "2i", 0.043, 0.3058, 0.6634], ["Ti", "2i", 0.4345, 0.6763, 0.352], ["S", "2i", 0.0985, 0.7657, 0.0518], ["S", "2i", 0.1895, 0.8812, 0.3665], ["S", "2i", 0.1906, 0.4679, 0.3664], ["S", "2i", 0.3065, 0.5288, 0.6391], ["S", "2i", 0.3087, 0.1195, 0.6389], ["S", "2i", 0.4046, 0.2096, 0.9431]], "relaxed_in": "r²SCAN", "starting_structure": "a calculated one from the Open Quantum Materials Database"}, "values": {"magnetic_order": "antiferromagnetic", "kind_of_order_is_decided_in_this_method": true, "net_moment_μB_per_formula_unit": 0.0, "site_moments_μB": {"Fe2": [2.89, -2.89], "Fe1": [2.96, -2.96], "Ti2": [0.39, -0.39], "Ti1": [0.44, -0.44], "S6": [0.03, -0.03], "S1": [0.1, -0.1], "S2": [0.05, -0.05], "S5": [0.04, -0.04]}, "with_spin_orbit": {"sizes_of_spin_moments_μB": {"Fe": 2.93, "Ti": 0.41}}, "without_it_on_the_same_k_points": {"sizes_of_spin_moments_μB": {"Fe": 2.93, "Ti": 0.42}}, "list_of_orders_from_another_structure_or_filling": [{"order": "the ground state's order (spins opposed in 1/4 of the Fe–Fe pairs at 2.63 Å, 1/4 at 7.99 Å and 3/4 at 8.13 Å)", "energy_meV_per_magnetic_atom": -64}, {"order": "spins opposed in half of the Fe–Fe pairs at 2.63 Å, half at 7.99 Å and half at 8.13 Å (0.2 μB on Ti)", "energy_meV_per_magnetic_atom": -45}, {"order": "spins opposed in all of the Fe–Fe pairs at 2.63 Å, none at 7.99 Å and none at 8.13 Å", "energy_meV_per_magnetic_atom": -38}, {"order": "spins opposed in all of the Fe–Fe pairs at 2.63 Å, all at 7.99 Å and all at 8.13 Å", "energy_meV_per_magnetic_atom": -35}, {"order": "parallel spins on Fe with Ti opposed", "energy_meV_per_magnetic_atom": 0}]}, "ground_state": {"method": "r²SCAN", "program": "dft", "energy_above_hull_meV_per_atom": 0}, "notes_on_the_results": {"notes": ["By their coarse meshes of k-points, the list's energies can be several meV off.", "The runs in the list of orders had another structure, spin state or filling of the orbitals than the ground state, so their energies don't measure the coupling of its spins.", "The crystal's relaxation began in space group P2_1/m with 12 atoms in the primitive cell, and didn't keep that symmetry.", "Spins are parallel out to 2.64 Å, and opposed in all of the Fe2–Fe2 pairs at 2.84 Å and in none of the Fe1–Fe2 pairs at 3.40 Å. The spins form (−1 1 1) layers 2.1 to 2.4 Å apart, two up and two down.", "This is the lowest state found from 20 collinear starts. The list's distances and energies, per Fe, are from rougher runs with fewer k-points, on one structure from earlier in the search, far from the final one. With the two compared states relaxed and with the full k-points, this state lies 71 meV per Fe below the state whose large Fe spins are parallel. The list leaves out further states, from +2.6 up. In the list, the states at −38 and 0 are metals.", "Parallel spins gain 24 meV per Fe by a distortion that changes the crystal's symmetry, to which an opposed order led, and the comparison allows for that.", "The ground state's band edges weren't searched for again with spin–orbit coupling, so its gap with that may be too wide."]}}